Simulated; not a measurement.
{"formula": "Zr10Sn3Sb3", "space_group": "P-62m", "property": "Bader charges", "method": {"name": "r²SCAN, with Bader's analysis of the density", "program": "our DFT code", "known_error": "In our tests on over 100 crystals, our DFT code's and VASP's mean charges of an element differed by 0.01 e in the median, and by about 0.3 e at most, in perchlorates, where our DFT code's match a calculation with all the electrons."}, "notes": ["Sites are numbered by element in the order of the structure's list, and are given only where an element's atoms differ by 0.05 e or more.", "A Bader charge is not an oxidation state: in a salt it's usually smaller, and in an alloy it also counts how the atoms share the space.", "Our own script averages the atoms' charges, and gives any maximum of the density on a bond between two like atoms of a non-metal or metalloid to those atoms.", "Electrons between the atoms, as in an electride, count as an atom's unless the density has a maximum there.", "The values leave out spin–orbit coupling."], "values": {"mean_charges_e": {"Zr": 1.05, "Sn": -1.74, "Sb": -1.77}, "charges_of_unlike_sites_e": {"Zr1": 1.11, "Zr2": 1.07, "Zr3": 0.99}, "mean_basin_volumes_Å3": {"Zr": 18.3, "Sn": 29.5, "Sb": 30.3}}, "structure": {"cell": {"a": 8.508, "c": 5.778}, "sites": [["Zr", "3f", 0.2536, 0, 0], ["Zr", "3g", 0.7503, 0, 0.5], ["Zr", "4h", "1/3", "2/3", 0.2492], ["Sn", "3f", 0.6125, 0, 0], ["Sb", "3g", 0.3897, 0, 0.5]], "relaxed_in": "r²SCAN", "starting_structure": "a calculated one from the Alexandria database"}, "ground_state": {"method": "r²SCAN", "program": "our DFT code", "energy_above_hull_meV_per_atom": 10, "magnetic_order": "none"}, "run_times": {"this_property": ["Our DFT code, r²SCAN single point with Bader charges (16 atoms, 324 k-points): 75 s on 4 vCPUs (Intel Xeon)."]}}